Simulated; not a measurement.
{"step": "cyclo[CCCCHCH]* → CCHCHCC*", "face": "Ru(10-15)", "about": "Part of a network of reactions for the thermal atomic layer deposition of Ru on itself. The slab was cut from the crystal at rev-vdW-DF2's lattice (a = 2.711, c = 4.276 Å), and is 7.2 Å thick, with its lowest 50% of atoms held. It has narrow (0001) terraces, between steps of both close-packed sorts. In rev-vdW-DF2's tests of this slab with Cl, CO and an adatom, a finer k-mesh than the energies' moved an energy of adsorption by up to 0.01 eV (0.6%), a wider cell (where the site was the same) by 0.01 eV (0.6%), and more held layers by 0.13 eV (7.0%), where the percentages are of those energies' mean size.", "method": "Plane-wave PAW DFT in our DFT code. rev-vdW-DF2 made the structures and vibrations, from starts that learned potentials proposed, and r²SCAN+rVV10, optB88-vdW and RPBE are single points on those structures. optB88-vdW is close kin to rev-vdW-DF2, so their agreement shows little, and RPBE has no dispersion, so it binds large fragments too weakly. A star marks what is adsorbed. Each fragment is alone in its cell on a clean face, where a film that grows is crowded and rough. Energies are electronic, with no zero-point energy unless they say so. The slab is Ru80, with its lowest 40 atoms held, in a cell of 1.35 nm² by 25 Å, with a dipole correction. Its k-mesh is 2×2 shifted for structures and 3×3 for energies, which are extrapolated from a Gaussian smearing of 0.2 eV. Each energy had a search for lower electronic states. rev-vdW-DF2's also tested for a magnet, and the other methods have spin only where it found one. Wavenumbers are with the slab held still, so by the reduced mass the stretch of a bond to one of its atoms is too low, by up to about half where that atom is much the lighter. Reactants and products are each at their lowest found, and apart, from runs that aren't among those timed here. Atoms count as bonded within 1.22 times the sum of their covalent radii plus 0.1 Å, and hollows of different stacking aren't told apart.", "search": "The learned potential PET-MAD began 18 scans and 40 guesses with the bonds half made, and refined the lowest, which it also tried at 24 other places. Another learned potential climbed from 32 copies of the lowest tops. DFT tried 1 of the lowest paths, and a lower one may exist. Moves between sites and conformers are taken to be faster than the step. One calculator jumped between all these structures, which is the likely cause of any warning on its trajectory's energy.", "known_errors": ["Against 15 barriers of small molecules on Ru, Rh, Ir and NiAl, derived from measurements (three are those of functionals that match molecular beams, one of them RPBE), the mean absolute error was 0.41 eV (46% of the mean size) in rev-vdW-DF2, 0.50 (55%) in r²SCAN+rVV10, 0.35 (39%) in optB88-vdW and 0.16 (18%) in RPBE. On average rev-vdW-DF2 put the 7 from the gas 0.56 eV (77%) too low, the 5 splittings on the surface 0.29 eV (31%) too low and the 3 recombinations 0.28 eV (22%) too high. In rev-vdW-DF2, 29 differences between them of over 0.2 eV (0.87 on average) were 58% off, and 86% had the right sign. So rev-vdW-DF2 missed our pass mark (0.2 eV and 25%, with differences under 50% off and 85% right in sign). RPBE met it. Trends between faces are barely tested. No measured case had a halogen, a precursor or a large ligand, or was on Mo or a silicide.", "A random 162 steps were searched again on PET-MAD alone, about three times as hard and from another seed. In rev-vdW-DF2 its top was over 0.1 eV lower (about 14% of a typical barrier) in 24, and that much higher in 11. Only 10 of the lower ones were converged saddles that lead to the products, and those were at most 0.5 eV lower.", "As a test of the program alone, VASP made r²SCAN+rVV10 single points on the same structures for 1099 steps of smaller fragments without spin. Its barriers differed from our DFT code's by a mean 0.004 eV (0.6% of their mean size), and by at most 0.03."], "outcome": "The top is a saddle that was converged on DFT's forces, with a negative curvature along its mode. DFT relaxations from its two sides gave the structures before and after it. Those could stop at 0.05 eV/Å, so either may be a shelf and no true minimum.", "top_above_the_reactants_eV": {"rev-vdW-DF2": 0.18, "r²SCAN+rVV10": 0.2, "optB88-vdW": 0.18, "RPBE": 0.19, "range": "0.02 eV, 11% of their mean size (0.02 eV without RPBE)"}, "reaction_energy_eV": {"rev-vdW-DF2": -1.17, "r²SCAN+rVV10": -1.26, "optB88-vdW": -1.15, "RPBE": -1.08, "range": "0.18 eV, 15% of their mean size (0.11 eV without RPBE)", "signs": "agree"}, "rates": {"about": "By transition-state theory, at kT/h over the highest in free energy of the top and the two sides, with no tunnelling, diffusion or count of equivalent paths. Where two fragments meet, a constant is per site, and is to be multiplied by both coverages. The adsorbate's atoms vibrate harmonically on a rigid slab, with imaginary modes and those under 50 cm⁻¹ raised to that, which understates the entropy of what is loosely bound.", "°C": [200, 300, 400], "forward": {"rev-vdW-DF2_zero_point_change_to_the_top_eV": -0.05, "rev-vdW-DF2_prefactor_over_the_top_at_300_°C_per_s": "1.0e+13", "log10_rate_constant_per_s": {"rev-vdW-DF2": [11.5, 11.8, 12.0], "r²SCAN+rVV10": [11.3, 11.7, 11.9], "optB88-vdW": [11.6, 11.9, 12.1], "RPBE": [11.5, 11.8, 12.0], "range": [0.3, 0.2, 0.2], "range_without_RPBE": [0.3, 0.2, 0.2]}}, "backward": {"rev-vdW-DF2_zero_point_change_to_the_top_eV": -0.02, "rev-vdW-DF2_prefactor_over_the_top_at_300_°C_per_s": "1.3e+13", "log10_rate_constant_per_s": {"rev-vdW-DF2": [-1.2, 1.3, 3.1], "r²SCAN+rVV10": [-2.3, 0.5, 2.4], "optB88-vdW": [-0.8, 1.7, 3.4], "RPBE": [-0.2, 2.2, 3.8], "range": [2.1, 1.7, 1.4], "range_without_RPBE": [1.5, 1.2, 1.0]}}}, "in_rev-vdW-DF2": {"apart": {"cyclo[CCCCHCH]*": "C to 3 Ru (×2); C to 2 Ru; C to 1 Ru", "CCHCHCC*": "C to 3 Ru (×2); C to 2 Ru; C to 1 Ru (×2)"}, "along_the_path": {"before": {"eV_against_the_top_on_the_structures_mesh": -0.19, "parting_C1–C7_Å": 1.52, "bonded": "C to 3 Ru (×2); C to 2 Ru; C to 1 Ru"}, "top": {"eV_against_the_top_on_the_structures_mesh": 0.0, "parting_C1–C7_Å": 1.91, "bonded": "C to 3 Ru (×2); C to 2 Ru; C to 1 Ru"}, "after": {"eV_against_the_top_on_the_structures_mesh": -1.33, "parting_C1–C7_Å": 2.89, "bonded": "C to 3 Ru (×2); C to 2 Ru; C to 1 Ru (×2)"}}, "at_the_top": {"bonds_to_the_slab_Å": {"C1–Ru(s)": [2.07, 2.07, 2.1], "C2–Ru(s)": [2.04, 2.29], "C3–Ru(s)": [2.22], "C7–Ru(s)": [2.01, 2.1, 2.5]}, "own_bonds_Å": {"C1–C2": 1.44, "C2–C3": 1.45, "C3–H4": 1.09, "C3–C5": 1.43, "C5–H6": 1.09, "C1–C7": 1.91, "C5–C7": 1.43}, "bader_charge_e": -1.14, "bader_charges_e": {"C1": -0.47, "C2": -0.26, "C3": -0.11, "H4": 0.07, "C5": -0.05, "H6": 0.07, "C7": -0.38}, "work_function_eV": {"clean": 4.87, "with_it": 4.66}, "d_band_centre_of_the_bonded_atoms_when_clean_eV": -1.46, "largest_move_of_a_slab_atom_Å": 0.16, "wavenumbers_cm-1": "324i 127 222 257 321 368 403 449 534 697 730 782 820 999 1019 1105 1172 1271 1312 3073 3094", "structure_Å": "C1 0.00 0.00 0.01; C2 1.13 0.29 0.86; C3 1.44 -0.80 1.76; H4 2.07 -0.72 2.64; C5 0.64 -1.96 1.47; H6 0.66 -2.85 2.09; C7 -0.31 -1.84 0.41; Ru(s) 0.44 -1.39 -1.50; Ru(s) 0.15 1.39 -1.52; Ru(s) -1.96 -0.25 -0.61; Ru(s) 2.69 -1.12 -0.05; Ru(s) 2.40 1.57 -0.09; Ru(s) -1.62 -2.93 -0.65"}}, "run_times": ["a search for a fragment's poses with the learned potential PET-MAD (87 atoms): 481 s on 16 vCPUs (Intel Xeon).", "a search for a step's saddles with the learned potential PET-MAD (87 atoms): 2,115 s on 16 vCPUs (Intel Xeon).", "rev-vdW-DF2 search for a saddle and its ends in our DFT code, with the learned potential PET-MAD choosing the steps (87 atoms): 530 s on 16 vCPUs (AMD EPYC).", "rev-vdW-DF2 relaxation of a slab in our DFT code (80 atoms): 45 s on 16 vCPUs (AMD EPYC).", "rev-vdW-DF2 single point on a slab in our DFT code, with a search for lower electronic states, 3 runs (80 to 87 atoms): 31 to 930 s each on 16 vCPUs (AMD EPYC, Intel Xeon).", "r²SCAN+rVV10 single point on a slab in our DFT code, with a search for lower electronic states, 2 runs (80 to 87 atoms): 170 to 752 s each on 16 vCPUs (AMD EPYC, Intel Xeon).", "optB88-vdW single point on a slab in our DFT code, with a search for lower electronic states, 2 runs (80 to 87 atoms): 45 to 109 s each on 16 vCPUs (AMD EPYC).", "RPBE single point on a slab in our DFT code, with a search for lower electronic states, 2 runs (80 to 87 atoms): 39 to 160 s each on 16 vCPUs (AMD EPYC, Intel Xeon).", "searches for saddles and their ends with a learned potential, and not DFT (87 atoms): 23 s on one shared H100.", "rev-vdW-DF2 force constants of an adsorbate by finite differences in our DFT code, 2 runs (87 atoms): 1,004 to 1,455 s each on 16 vCPUs (Intel Xeon)."]}